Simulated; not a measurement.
{"formula": "Ca3Al2P4", "space_group": "C2/c", "property": "a calculation that gave no result", "of": {"calculation": "a search for hops in a learned potential", "settings": {"ion": "P", "by": "interstitial"}}, "method": {"name": "a search for hops in a learned potential, for the crystal as relaxed in r²SCAN", "program": "UPET 0.3.1, and the DFT code"}, "notes": ["The remaining notes are on the crystal's structure and ground state.", "The gap in r²SCAN is typically 20 to 30% too narrow, by our tests."], "structure": {"cell": {"a": 12.631, "b": 9.821, "c": 6.46, "beta": 90.39}, "sites": [["Ca", "4e", 0, 0.0986, 0.25], ["Ca", "8f", 0.1206, 0.3708, 0.972], ["Al", "8f", 0.2037, 0.124, 0.5892], ["P", "8f", 0.1136, 0.3281, 0.4765], ["P", "8f", 0.1558, 0.0859, 0.9359]], "relaxed_in": "r²SCAN", "starting_structure": "a calculated one from the Materials Project"}, "ground_state": {"method": "r²SCAN", "program": "dft", "energy_above_hull_meV_per_atom": 0, "magnetic_order": "none"}, "notes_on_the_results": {"notes": ["No barrier is given for interstitial P, since the learned potential PET-MAD lets the extra P bond to another, as a neutral atom would and an ion wouldn't, so it may have missed the ion's own hops. So DFT had no sound path to calculate. The search ran in the learned potential PET-MAD, in a supercell of 72 atoms that repeats every 11.8 Å, with the crystal's lattice held. The interstitial and its saddles were then relaxed again in a cell of 288 atoms (18.0 Å), whose energies are given. The potential has no notion of charge. The interstitial can rest in several forms. Form A is at (0.03, 0.38, 0.29), with 4 Ca at 2.73 to 2.88 Å and 1 P at 2.21 Å. Form B, which is 0.06 eV higher, is a pair of P atoms 2.15 Å apart that share one P1 site. Form C, which is 0.42 eV higher, is at (0.07, 0.59, 0.16), with 3 Ca at 2.65 to 2.72 Å and 1 P at 2.13 Å. Form D, which is 0.51 eV higher, is at (0.16, 0.54, 0.14), with 2 Ca at 2.67 to 2.76 Å, 2 Al at 2.71 to 2.99 Å and 2 P at 2.22 to 2.34 Å. Energies are counted from the interstitial's lowest form. The interstitial's lowest hops are one from form A to form B, in which 2 atoms move together, by 1.05 and 1.04 Å, with its saddle at 0.19 eV; one from form A to form C, in which 2 atoms move together, by 2.52 and 1.51 Å, at 0.43 eV; one from form B to form C, in which 2 atoms move together, by 1.27 and 1.15 Å, at 0.44 eV; one from form A to form D, in which 2 atoms move, but not in step, by 1.76 and 1.70 Å, at 0.78 eV; one from form B to form D, in which 2 atoms move, but not in step, by 1.94 and 1.15 Å, at 0.78 eV. Of 40 candidate hops, 25 were followed to a saddle. The search dropped 13 of the 40 beforehand, for lying over about 5 eV halfway or for sliding to another resting place. As the potential relaxes them, without DFT, the hops that it followed to a saddle cross the crystal along c at 0.79 eV. That figure doesn't count as a value. Every barrier, place, length and energy here, but the perfect crystal's, comes from structures that the learned potential relaxed and DFT didn't. In the supercell the potential has 0.81 eV for the saddle that limits its own easiest path, and on the same structures, with no atom moved, a second potential, PET-OMat, has 0.86 eV."]}, "run_times": {"this_calculation": ["The learned potential PET-MAD, relaxations and nudged elastic bands for an interstitial's hops, then single points of the smaller cell in PET-OMat (73 atoms, at least 25 paths, minima and saddles relaxed again with 289 atoms): 2.2 h on 16 vCPUs (Intel Xeon)."]}}